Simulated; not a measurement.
{"formula": "Ca3RuC4", "space_group": "C2/m", "property": "electric field gradients and quadrupole couplings", "method": {"name": "r²SCAN", "program": "dft", "known_error": "In our tests on 74 crystals, 83 quadrupole couplings of various elements lay typically 10% from the measured ones, and within 25% four times in five, though small ones can be far off."}, "notes": ["The gradients are for atoms at rest. Vzz is the tensor's principal value of largest size. A coupling is the size of eQVzz/h, for the isotope's tabulated quadrupole moment Q (Stone, IAEA, INDC(NDS)-0833, 2021). A site's number counts its element's sites in the structure's order."], "caution": "Some of these results are doubtful; see the notes after them.", "structure": {"cell": {"a": 15.507, "b": 3.565, "c": 4.746, "beta": 104.17}, "sites": [["Ca", "2a", 0, 0, 0], ["Ca", "4i", 0.1685, 0, 0.7143], ["Ru", "2d", 0, 0.5, 0.5], ["C", "4i", 0.338, 0, 0.8326], ["C", "4i", 0.3968, 0, 0.6825]], "relaxed_in": "r²SCAN", "starting_structure": "a calculated one from the Open Quantum Materials Database"}, "values": {"sites": {"Ca1": {"Vzz_1e21_V_per_m2": 5.15, "asymmetry": 0.99, "isotope": "43Ca", "quadrupole_coupling_size_MHz": 5.08, "highest_NQR_line_MHz": 0.974}, "Ca2": {"Vzz_1e21_V_per_m2": -3.93, "asymmetry": 0.29, "Vzz_axis": "at 22° to its shortest bond (to C)", "isotope": "43Ca", "quadrupole_coupling_size_MHz": 3.87, "highest_NQR_line_MHz": 0.823}, "Ru": {"Vzz_1e21_V_per_m2": -25.9, "asymmetry": 0.38, "isotope": "101Ru", "quadrupole_coupling_size_MHz": 288, "highest_NQR_line_MHz": 84.1}, "C1": {"Vzz_1e21_V_per_m2": -4.97, "asymmetry": 0.3}, "C2": {"Vzz_1e21_V_per_m2": -5.27, "asymmetry": 0.04}}}, "ground_state": {"method": "r²SCAN", "program": "dft", "energy_above_hull_meV_per_atom": 65, "magnetic_order": "none"}, "notes_on_the_results": {"notes": ["At Ru, C1 and C2, a coarser mesh of k-points may change the gradient by up to a quarter, or by 0.04 × 10²¹ V/m² where it is small.", "Where the asymmetry is near 1, Vzz's sign and axis say little.", "The remaining notes are on the crystal's structure and ground state.", "The ground state's bands, in r²SCAN, touch or overlap only slightly, and that functional can close a real gap."]}, "run_times": {"this_property": ["r²SCAN single point with electric field gradients, 2 runs (8 atoms): 12 s (1,568 k-points) and 27 s (3,240 k-points) on 16 vCPUs (AMD EPYC)."]}}